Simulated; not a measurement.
{"formula": "SrOsF6", "space_group": "P-1", "property": "orbital make-up of the electronic states", "method": {"name": "r²SCAN, with Löwdin's projections of the states", "program": "our DFT code", "known_error": "In our tests on 61 crystals, our DFT code and VASP agreed within 0.05 eV on a centre and 1 point on a share nine times in ten, but another choice of orbitals often changes a share by 10 to 60% of itself, and typically moves a centre by 0.1 eV, or by 0.3 for an early metal's d and 0.7 for a metal's p."}, "notes": ["Our DFT code projects the states on free atoms' orbitals, made orthogonal by Löwdin's method, and our own script averages over energy, so counts and shares are approximate.", "A shell's centre is the mean energy of the middle 80% of its filled states, over all its element's atoms, and its marks are the means around their 10% and 90% points. Its count includes its share of the bonds, so a formally empty shell has one too.", "What a shell has below the lowest energy that is counted, as in the 2s bands of N, O and F, is left out, so its count can be short.", "Energies are from the valence-band top, and states are counted down to −12 eV. A shell may have gaps between its marks, so its centre is a mean and needn't be a level. Weight in a distant band can pull a mark far out, and the centre too.", "The shares of the highest filled and the lowest empty state are means over any states that are degenerate with them. Those within 0.3 eV can differ, since a flatter band nearby can outweigh that state.", "The rest of the states lies in shells that aren't named, such as most elements' outer s, or in no orbital, as between the atoms. Most metals' empty p shells aren't projected on, so their neighbours' counts and shares take in part of that weight.", "The empty d shell of Sr is projected on for the shares, and not for the counts.", "The d shell of Sr is wide enough to take in part of the neighbours' states, so its weight in the filled states can be too high.", "These states are calculated without spin–orbit coupling, which would split Os 5d.", "The remaining notes are on the crystal's structure and ground state.", "The magnetic orders were compared without spin–orbit coupling, which is strong on Os, and can change which is lowest.", "r²SCAN can choose the wrong magnetic order, or give one to a crystal that really has none."], "caution": "The crystal's structure or ground state is in some doubt; see the notes after the results.", "structure": {"cell": {"a": 4.629, "b": 4.658, "c": 4.949, "alpha": 96.63, "beta": 97.39, "gamma": 98.04}, "sites": [["Sr", "1a", 0, 0, 0], ["Os", "1h", 0.5, 0.5, 0.5], ["F", "2i", 0.1579, 0.2622, 0.5744], ["F", "2i", 0.2529, 0.5534, 0.16], ["F", "2i", 0.4449, 0.8445, 0.7488]], "relaxed_in": "r²SCAN", "starting_structure": "a calculated one, made by putting other elements into a structure from the Materials Project or the Crystallography Open Database and relaxing it with the learned potential PET-OMat"}, "values": {"filled_shells": {"Os 5d": {"electrons_per_atom": 5.4, "centre_eV": -3.89, "lower_mark_eV": -8.0, "upper_mark_eV": -0.2}, "F 2p": {"electrons_per_atom": 5.6, "centre_eV": -5.6, "lower_mark_eV": -7.6, "upper_mark_eV": -4.0}}, "shares_within_0.3_eV_of_the_valence_band_top_percent": {"Os 5d": 76, "F 2p": 22, "Sr 4d": 1, "the rest": 2}, "shares_within_0.3_eV_of_the_conduction_band_bottom_percent": {"Os 5d": 78, "F 2p": 20, "Sr 4d": 1, "the rest": 1}, "shares_of_the_highest_filled_state_percent": {"Os 5d": 75, "F 2p": 22, "Sr 4d": 1, "the rest": 2}, "shares_of_the_lowest_empty_state_percent": {"Os 5d": 78, "F 2p": 20, "Sr 4d": 1, "the rest": 1}}, "ground_state": {"method": "r²SCAN", "program": "our DFT code", "energy_above_hull_meV_per_atom": 0, "magnetic_order": "antiferromagnetic", "kind_of_order_is_decided_in_this_method": false}, "notes_on_the_results": {"notes": ["The remaining notes are on the crystal's structure and ground state.", "The crystal's relaxation began in space group R-3 with 8 atoms in the primitive cell, and didn't keep that symmetry.", "The magnetic order is undecided, since the lowest states are too close to rank with confidence.", "The gap depends on the order: in r²SCAN and on the same k-points, another state, with a net moment of 2.0 μB per formula unit, has a gap that is 0.17 eV narrower.", "Without a U, the gap in r²SCAN of a compound with moments on an open d shell can be several times too narrow.", "By the formula's charges, its Os has four 5d electrons, and in an octahedron spin–orbit coupling usually leaves such an ion with no moment (J = 0). So the real crystal may well have no moments on Os, and no order of them. In our tests K₂OsBr₆ and Ba₂YIrO₆ kept their moments even with the coupling, though both are really non-magnetic (Warzanowski et al., doi:10.1103/PhysRevB.108.125120, 2023; and Hammerath et al., arXiv:1707.06027, 2017)."]}, "run_times": {"this_property": ["Our DFT code, r²SCAN single point with density of states, 2 runs (16 atoms, 150 k-points, 10×10×10 k-mesh for the density of states, spin-polarised): 1.9 to 2.2 min each on 16 vCPUs.", "Of these, the runs added for the analysis of the shells (methods run: r²SCAN) used 30 vCPU-minutes.", "Of these, the runs added for the analysis of the band edges (methods run: r²SCAN) used 36 vCPU-minutes.", "A calculation may also rest on runs that weren't added for it."]}}